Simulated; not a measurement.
{"material": "amorphous SiO₂/largely crystalline HfO₂ with an oxide layer of 75% Nb and 25% Te", "family": "dipole layers between amorphous silica and largely crystalline hafnia", "design": {"dopant": "Te", "codopant": "Nb", "share": 75}, "added_cations_1e14_per_cm2": {"Nb": 5.44, "Te": 1.81}, "method": "Learned potentials made this structure. NEP89 quenched the two films, and PET-MAD relaxed them, and then, with every mass set to 25 u, melted the middle of the stack at 5000 K, held it at 3200 K for 4.5 ps, cooled it to 1400 K in 9 ps and then to 100 K, and relaxed it. r²SCAN at 500 eV (PAW, Γ point, dipole correction) then relaxed it for up to 12 steps, towards 0.12 eV/Å. Atoms tagged 0 stayed where the potentials put them, and those tagged 2 moved as one body. The undoped stacks' and crystalline oxides' values were calculated beforehand in the DFT code, with the same PAW files. A threshold shift is the vacuum step of a blank, which is the same stack with a layer of HfO₂, less this stack's.", "check_against_measurements": "This method missed its check: for six elements, differences between mean shifts were 0.32 V off, where 0.25 was allowed and predicting no change gives 0.44. That supports a large change's direction, and not its size. The other quantities are unchecked. No measured shift was compared for Nb. No measured shift was compared for Te.", "limits": "There is no silicon channel, gate metal or fixed charge, and the layer was put at the interface by hand. The potentials have no explicit long-range electrostatics. PET-MAD's energies favour large dipoles more than r²SCAN's do, so it probably exaggerates differences between layers. The slab's free faces can set its gap. The melt's height is fixed by an assumed volume for each oxide, which the added thickness mostly repeats.", "note": "This is one small glass. Its step scatters from glass to glass by 0.6 to 1.2 V, depending on the layer, so only the mean of many is a prediction. A state's shares are as the DFT code divides it among the atoms, and another division would give other shares.", "zero_of_the_shifts": "The blank only adds HfO₂ to HfO₂, which should shift nothing, yet its vacuum step lies 0.26 ± 0.05 V from that of the stack with no layer, for an unknown cause. So the zero of these shifts is unsure by about that much, and those from the blank were mostly more negative than the measured ones.", "threshold_shift_of_all_cells_V": {"mean": -0.487, "standard_error": 0.064, "cells": 126, "mean_from_the_stack_with_no_layer": -0.21}, "r2SCAN": {"vacuum_step_hafnia_less_silica_eV": -0.691, "slab_gap_eV": 2.799, "highest_filled_state_shares": {"O": 0.95, "Si": 0.0, "Hf": 0.05, "Nb": 0.0, "Te": 0.0}, "lowest_empty_state_shares": {"O": 0.42, "Si": 0.04, "Hf": 0.0, "Nb": 0.02, "Te": 0.52}, "threshold_shift_V": -0.325, "largest_force_left_eV_per_angstrom": 0.109, "dopants": {"Nb": {"effective_coordination_number": 4.26, "oxygen_bond_angstrom": 1.901, "share_of_its_oxygens_on_Si": 0.38, "share_of_its_oxygens_on_Hf": 0.42}, "Te": {"effective_coordination_number": 3.42, "oxygen_bond_angstrom": 1.911, "share_of_its_oxygens_on_Si": 1.0, "share_of_its_oxygens_on_Hf": 0.0}}, "Si_O_Si_bridges": 40, "oxygens_on_one_Si": 16, "O_O_bonds": 0}, "structure_from_the_learned_potentials": {"cell_angstrom": [10.5, 10.5, 30.0], "elements": "O Si O O O Si Si Si Si O O Si O O O O Si O O O O O O Si O Si O O O O O Si O O O O Si O O Si O O Si O Si Si O O O Si Si Si Si O Si Si O Si O O O Si Si O O O O O O O O O O Hf O O O Hf Hf Hf O O O Hf O O O O Hf Hf Hf Hf O Hf Hf O O O O O Hf Hf O O O Hf Hf Hf O O O O O O O Hf O O O O O O O Hf O O Hf Hf Hf O O Hf O O O O Hf O O O O O O Hf O Nb Nb Te O O O O O O O O O Nb O O Nb O O O O O O Nb Te O Nb", "tags": "100111011111110000011000110101110111101010111000010100011101000001110001222211122121211111112122112221212221222211121112211212122111221122112212111111111111111111111111111", "positions_angstrom": [[4.145, 9.544, 13.246], [4.524, 10.298, 5.891], [1.972, 4.996, 6.437], [6.492, 0.134, 11.854], [2.982, 7.21, 12.93], [3.679, 2.439, 13.624], [3.104, 3.962, 7.008], [8.935, 8.352, 11.804], [2.702, 8.767, 13.137], [1.874, 9.537, 12.006], [9.088, 9.969, 11.959], [1.876, 10.098, 10.499], [4.997, 1.518, 13.473], [7.389, 4.428, 10.876], [4.598, 0.019, 7.529], [3.506, 0.895, 5.228], [0.924, 6.164, 6.902], [7.426, 4.479, 6.284], [9.435, 8.549, 8.601], [9.151, 7.915, 13.382], [5.599, 5.928, 13.197], [1.912, 10.171, 6.833], [0.801, 6.593, 8.472], [9.848, 1.529, 6.236], [1.045, 0.948, 10.389], [0.165, 4.61, 13.602], [3.828, 8.836, 5.667], [8.31, 2.061, 11.732], [4.62, 3.964, 6.34], [10.394, 3.901, 15.009], [2.511, 6.002, 10.66], [0.152, 7.792, 9.388], [3.237, 8.404, 8.186], [6.951, 3.648, 13.358], [4.304, 3.945, 13.807], [4.147, 4.264, 11.032], [5.515, 0.036, 13.166], [7.57, 10.186, 7.484], [9.382, 4.351, 12.611], [2.565, 8.672, 6.711], [1.223, 8.959, 9.597], [9.697, 3.078, 6.642], [7.999, 3.616, 12.139], [5.034, 7.089, 10.907], [6.305, 7.726, 10.122], [2.15, 1.126, 6.111], [9.974, 0.565, 7.549], [9.91, 5.659, 6.518], [6.497, 2.114, 6.872], [2.874, 4.572, 10.016], [7.138, 0.727, 6.301], [8.012, 0.518, 11.304], [8.919, 4.444, 6.99], [8.658, 4.427, 8.609], [4.135, 9.626, 8.814], [7.279, 4.92, 9.341], [5.58, 8.957, 9.356], [5.818, 4.574, 14.056], [6.092, 4.233, 8.486], [3.405, 10.373, 10.015], [2.488, 2.455, 7.007], [8.942, 10.105, 8.367], [6.124, 3.7, 6.943], [1.508, 7.546, 6.228], [8.492, 1.073, 5.456], [7.0, 6.533, 9.259], [8.368, 0.325, 9.736], [9.989, 7.51, 10.875], [3.309, 4.565, 8.473], [6.03, 0.002, 5.355], [0.724, 1.404, 5.378], [1.672, 3.462, 10.147], [3.566, 2.743, 22.954], [5.316, 3.86, 23.235], [0.069, 5.27, 22.753], [5.309, 5.231, 24.704], [1.775, 9.386, 21.095], [7.023, 0.341, 20.657], [7.051, 5.507, 20.587], [7.068, 1.277, 24.345], [7.066, 0.02, 22.763], [8.887, 9.387, 21.184], [1.814, 10.48, 24.717], [5.426, 2.944, 19.242], [7.063, 7.994, 22.946], [1.892, 8.132, 17.295], [1.882, 1.388, 20.918], [8.991, 5.65, 16.801], [1.688, 8.102, 19.444], [3.518, 0.132, 20.584], [0.07, 5.541, 20.64], [1.763, 2.785, 19.418], [3.554, 5.271, 22.754], [8.791, 2.794, 19.366], [8.819, 3.858, 23.238], [8.812, 5.233, 24.705], [3.127, 1.199, 18.722], [5.419, 4.124, 21.06], [8.821, 10.481, 24.715], [5.316, 10.481, 24.718], [5.313, 9.111, 23.245], [3.499, 5.426, 20.62], [3.563, 0.019, 22.761], [5.36, 9.393, 21.076], [0.068, 2.744, 22.956], [3.559, 6.522, 24.339], [1.816, 3.861, 23.242], [0.059, 0.304, 20.682], [0.067, 0.021, 22.757], [0.062, 7.995, 22.949], [5.32, 2.424, 24.765], [1.808, 7.674, 24.768], [8.77, 1.393, 20.926], [10.493, 6.92, 19.128], [5.161, 1.401, 20.581], [3.567, 1.274, 24.345], [8.81, 4.128, 20.978], [1.488, 4.124, 12.828], [0.526, 6.197, 13.85], [1.818, 2.423, 24.772], [5.314, 7.671, 24.767], [0.018, 9.419, 19.187], [1.692, 5.516, 16.444], [7.061, 6.524, 24.334], [5.103, 6.501, 17.606], [7.058, 5.27, 22.749], [5.501, 8.22, 19.268], [8.814, 9.112, 23.241], [0.068, 1.272, 24.345], [0.159, 4.283, 18.966], [8.762, 6.663, 20.969], [8.899, 8.15, 19.592], [7.07, 2.745, 22.951], [8.809, 7.674, 24.766], [0.02, 1.718, 19.215], [1.723, 4.129, 21.068], [1.812, 9.112, 23.242], [3.561, 7.994, 22.955], [2.829, 2.164, 14.945], [7.014, 4.266, 18.954], [1.812, 5.232, 24.716], [8.817, 2.424, 24.772], [1.502, 8.784, 14.34], [0.062, 6.526, 24.339], [3.57, 3.878, 19.307], [6.864, 6.118, 16.915], [10.292, 4.316, 16.896], [1.089, 2.477, 11.658], [1.736, 2.857, 17.293], [9.152, 2.988, 17.295], [6.25, 4.824, 15.592], [5.616, 9.2, 17.452], [2.937, 6.433, 18.874], [7.436, 8.113, 11.238], [1.794, 6.671, 20.977], [2.831, 1.978, 12.279], [7.328, 6.904, 18.83], [5.053, 9.182, 15.772], [3.966, 7.655, 15.519], [6.98, 7.532, 15.894], [3.262, 1.806, 16.82], [5.26, 6.608, 20.529], [3.595, 9.022, 19.295], [6.289, 9.942, 14.459], [7.105, 1.706, 19.06], [4.801, 2.688, 17.216], [3.797, 0.024, 16.084], [2.971, 6.706, 16.976], [10.473, 7.729, 14.742], [7.222, 9.371, 19.315], [4.069, 5.967, 11.97]]}, "structure_after_r2SCAN": {"cell_angstrom": [10.5, 10.5, 30.0], "elements": "O Si O O O Si Si Si Si O O Si O O O O Si O O O O O O Si O Si O O O O O Si O O O O Si O O Si O O Si O Si Si O O O Si Si Si Si O Si Si O Si O O O Si Si O O O O O O O O O O Hf O O O Hf Hf Hf O O O Hf O O O O Hf Hf Hf Hf O Hf Hf O O O O O Hf Hf O O O Hf Hf Hf O O O O O O O Hf O O O O O O O Hf O O Hf Hf Hf O O Hf O O O O Hf O O O O O O Hf O Nb Nb Te O O O O O O O O O Nb O O Nb O O O O O O Nb Te O Nb", "tags": "100111011111110000011000110101110111101010111000010100011101000001110001222211122121211111112122112221212221222211121112211212122111221122112212111111111111111111111111111", "positions_angstrom": [[4.142, 9.414, 13.216], [4.524, 10.298, 5.891], [1.972, 4.996, 6.437], [6.544, 0.052, 11.938], [2.955, 7.102, 12.954], [3.697, 2.288, 13.676], [3.104, 3.962, 7.008], [8.973, 8.318, 11.802], [2.685, 8.668, 13.12], [1.89, 9.424, 11.962], [9.137, 9.932, 11.982], [1.876, 10.083, 10.5], [5.008, 1.358, 13.543], [7.419, 4.389, 10.879], [4.598, 0.019, 7.529], [3.506, 0.895, 5.228], [0.924, 6.164, 6.902], [7.426, 4.479, 6.284], [9.435, 8.549, 8.601], [9.186, 7.825, 13.355], [5.6, 5.831, 13.295], [1.912, 10.171, 6.833], [0.801, 6.593, 8.472], [9.848, 1.529, 6.236], [1.037, 0.931, 10.458], [0.15, 4.525, 13.682], [3.828, 8.836, 5.667], [8.341, 2.017, 11.725], [4.62, 3.964, 6.34], [10.37, 3.684, 15.012], [2.547, 5.962, 10.695], [0.16, 7.802, 9.378], [3.237, 8.404, 8.186], [6.945, 3.545, 13.331], [4.302, 3.808, 13.762], [4.216, 4.248, 11.004], [5.533, -0.124, 13.233], [7.57, 10.186, 7.484], [9.38, 4.32, 12.652], [2.565, 8.672, 6.711], [1.211, 8.993, 9.543], [9.697, 3.078, 6.642], [8.021, 3.566, 12.144], [5.086, 7.069, 11.029], [6.299, 7.704, 10.162], [2.15, 1.126, 6.111], [9.974, 0.565, 7.549], [9.91, 5.659, 6.518], [6.497, 2.114, 6.872], [2.918, 4.55, 10.029], [7.138, 0.727, 6.301], [8.035, 0.464, 11.339], [8.919, 4.444, 6.99], [8.658, 4.427, 8.609], [4.135, 9.626, 8.814], [7.281, 4.904, 9.355], [5.55, 8.922, 9.388], [5.806, 4.425, 14.071], [6.092, 4.233, 8.486], [3.393, 10.393, 9.991], [2.488, 2.455, 7.007], [8.942, 10.105, 8.367], [6.124, 3.7, 6.943], [1.508, 7.546, 6.228], [8.492, 1.073, 5.456], [6.975, 6.508, 9.285], [8.365, 0.273, 9.758], [10.033, 7.496, 10.863], [3.309, 4.565, 8.473], [6.03, 0.002, 5.355], [0.724, 1.404, 5.378], [1.738, 3.421, 10.186], [3.475, 2.371, 22.99], [5.225, 3.488, 23.272], [-0.022, 4.898, 22.79], [5.218, 4.859, 24.74], [1.678, 9.011, 21.116], [6.935, -0.038, 20.695], [6.966, 5.123, 20.63], [6.978, 0.905, 24.381], [6.976, -0.352, 22.799], [8.804, 9.02, 21.216], [1.724, 10.109, 24.753], [5.339, 2.558, 19.29], [6.973, 7.622, 22.982], [1.791, 7.743, 17.294], [1.802, 1.014, 20.945], [8.931, 5.316, 16.881], [1.595, 7.722, 19.466], [3.431, -0.242, 20.619], [-0.015, 5.162, 20.684], [1.681, 2.411, 19.452], [3.464, 4.899, 22.79], [8.703, 2.412, 19.385], [8.729, 3.487, 23.274], [8.722, 4.862, 24.742], [3.087, 0.841, 18.757], [5.342, 3.744, 21.096], [8.731, 10.109, 24.751], [5.226, 10.11, 24.754], [5.223, 8.74, 23.282], [3.41, 5.058, 20.66], [3.472, -0.353, 22.798], [5.266, 9.015, 21.106], [-0.022, 2.372, 22.992], [3.469, 6.15, 24.375], [1.726, 3.489, 23.278], [-0.028, -0.075, 20.715], [-0.023, -0.351, 22.794], [-0.028, 7.623, 22.985], [5.229, 2.052, 24.801], [1.718, 7.302, 24.805], [8.68, 1.023, 20.948], [10.406, 6.539, 19.182], [5.079, 1.02, 20.635], [3.477, 0.902, 24.381], [8.729, 3.75, 20.997], [1.488, 4.112, 12.878], [0.469, 6.094, 14.088], [1.728, 2.052, 24.808], [5.223, 7.299, 24.803], [-0.078, 9.044, 19.208], [1.712, 5.085, 16.543], [6.97, 6.152, 24.37], [5.037, 6.171, 17.648], [6.968, 4.898, 22.786], [5.399, 7.85, 19.304], [8.724, 8.74, 23.278], [-0.022, 0.901, 24.382], [0.102, 3.918, 18.995], [8.666, 6.291, 21.016], [8.809, 7.769, 19.642], [6.98, 2.373, 22.987], [8.719, 7.302, 24.802], [-0.064, 1.344, 19.254], [1.629, 3.753, 21.103], [1.721, 8.74, 23.278], [3.471, 7.623, 22.991], [2.854, 2.013, 14.994], [6.92, 3.886, 18.99], [1.722, 4.86, 24.752], [8.727, 2.052, 24.808], [1.493, 8.717, 14.319], [-0.029, 6.154, 24.375], [3.485, 3.508, 19.358], [6.818, 5.798, 16.976], [10.239, 3.985, 16.934], [1.117, 2.471, 11.697], [1.642, 2.456, 17.326], [9.113, 2.636, 17.307], [6.189, 4.537, 15.627], [5.501, 8.903, 17.505], [2.881, 6.074, 18.915], [7.479, 8.098, 11.217], [1.711, 6.301, 21.012], [2.825, 1.913, 12.322], [7.242, 6.524, 18.881], [4.998, 8.886, 15.809], [3.93, 7.364, 15.562], [6.926, 7.235, 15.987], [3.202, 1.47, 16.856], [5.176, 6.231, 20.559], [3.499, 8.65, 19.328], [6.254, 9.7, 14.512], [7.018, 1.322, 19.095], [4.744, 2.34, 17.265], [3.705, -0.283, 16.052], [2.935, 6.343, 17.019], [10.442, 7.728, 14.775], [7.13, 8.985, 19.358], [4.102, 5.894, 12.032]]}, "run_times": ["melt and quench of 2 cells with the learned potential PET-MAD, 64 runs (171 atoms): 3,088 to 7,959 s each on 4 vCPUs (AMD EPYC, Intel Xeon).", "r²SCAN relaxation, 128 runs (171 atoms): 127 to 1,144 s each on 16 vCPUs (AMD EPYC, Intel Xeon).", "HSE06 single point, 4 runs (171 atoms): 452 to 833 s each on 16 vCPUs (AMD EPYC, Intel Xeon)."]}